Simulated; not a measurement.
{"title": "Selective deposition: MoO₂Cl₂ [dichlorodioxomolybdenum] on a layer of the inhibitor SiMe₂(nBu)(NMe₂) [butyl(dimethylamino)dimethylsilane] on bare Mo(110)", "layer": {"each_molecule_binds_by": "SiMe₂(nBu)(NMe₂) → SiC₈H₂₀N* + ½ H₂", "molecules_in_the_full_cell": 3, "molecules_per_nm2": 2.0, "note": "The layer is taken as given here, whether or not it would form and last at a process's temperature."}, "notation": "A star marks what is bound to the surface, and an inhibitor's group is written as its formula in square brackets.", "series": [{"series": "Selective deposition: MoO₂Cl₂ [dichlorodioxomolybdenum] on a layer of SiMe₂(nBu)(NMe₂) [butyl(dimethylamino)dimethylsilane] on each surface", "what_changes": "the surface"}, {"series": "Selective deposition: each precursor on a layer of SiMe₂(nBu)(NMe₂) [butyl(dimethylamino)dimethylsilane] on bare Mo(110)", "what_changes": "the precursor"}, {"series": "Selective deposition: MoO₂Cl₂ [dichlorodioxomolybdenum] on a layer of each inhibitor on bare Mo(110)", "what_changes": "the inhibitor"}], "method": {"slab": "The slab was cut from the bulk crystal, with 4 atomic layers. The lowest 2 are held at the bulk's places. Its pattern was then repeated in a wider cell. Learned potentials proposed the layer's packing. For this record DFT relaxed all but the 44 held atoms of the slab's 178 (Mo₈₈Si₃C₂₄H₆₀N₃), in a periodic cell of 12.96 by 13.34 Å at 117° (1.54 nm²) that is 27.5 Å high. Those atoms and that height are the full layer's.", "dft": "Plane-wave PAW DFT, with a cutoff of 540 eV (around which the plane waves fade out), a 2×2 mesh of k-points shifted from Γ by 0.5 and 0.5 of a step, Gaussian smearing of 0.2 eV and a dipole correction. Each gas is one molecule in a box, at the same cutoff. Structures were converged on r²SCAN+rVV10's own forces, to 0.05 eV/Å, or at worst 0.1, unless a doubt says otherwise, by our optimiser, in which a learned potential only chooses the next point. Each energy is then a single point with a search for lower electronic states, magnetic ones included. The values in optB88-vdW and rev-vdW-DF2 are such single points on r²SCAN+rVV10's structures, and not those methods' own minima or saddles.", "search": "The structures were proposed by the potential PET-MAD (PET-MAD-S 1.6, learned from r²SCAN without spin), with D3(BJ) added. For binding, the whole precursor was dropped on the layer from up to 32 starts, and the lowest were briefly annealed with the layer. A reaction's own start counts as bound too, unless the potential's way in to it has a hump that would hinder it. A lower start behind such a hump is noted, or listed as a reaction if it binds by over 1.8 eV. Each search's energies count from the lowest, in DFT, of a few forms of the layer alone, among them any lower one that it had itself made. These reactions were searched, unless a note says otherwise: the sort that is fastest on the clean face and up to two others, at the roomiest places that the layer leaves, and the likeliest of a few sorts of attack on the inhibitor. For each, the precursor was lowered into the layer from up to 32 starts, held with its bonds half made, and annealed. The lowest structures were climbed to saddles, or scanned along those bonds. Where the top was low, the precursor was also drawn back out by stages, to look for a higher point on its way in. DFT then converged the best path's top and its products, but didn't follow the path between them. A saddle has a negative curvature in DFT along the reacting bonds, and may have soft unstable motions besides. Where none was reached, the top is a structure that springs held, without the springs' energy, which can lie above or below the true saddle. Where the way in has a top too, the values are for the one whose free energy at 500 K is estimated to be higher, and each rate takes whichever is higher by its own method and temperature. A second learned potential also annealed some of the best structures, and its structure is used where DFT found that clearly lower. A lower pose or path, or another reaction altogether, may exist.", "states": "All of these are r²SCAN+rVV10's, unless a key names another method. An atom's number is its place in the cell, and a bonded neighbour is any atom within about 1.3 times the sum of the covalent radii, which at a saddle can be a mere contact. Energies count from the surface before the step, with any arriving gas far away. Atoms' moments are Hirshfeld's. The dipole is the whole cell's, and is positive where its positive end is on top. The room above a site is the mean distance to the inhibitors' nearest heavy atom from points 1.5, 3 and 4.5 Å above it, each counted up to 6 Å. Positions are those of the precursor and the atoms that hold it, with the vacuum along +z.", "rates": "Rates are by transition-state theory, from each named method's energies on r²SCAN+rVV10's structures, with a value for each temperature. The spread is the range of the methods' logarithms. rev-vdW-DF2 and optB88-vdW are close kin, so their agreement shows little. Gases are ideal, with their translation, rigid rotation, symmetry number and spin. Vibrations from the clean face are r²SCAN+rVV10's harmonic ones for the same sort of state without the inhibitor, so they leave out any entropy that crowding takes. Estimated vibrations come from a rule of ours, which turns a gas's rigid motions into soft vibrations and is fitted to calculated ones, so their prefactors are only typical ones. On 919 calculated states, most of them outside that fit, it misses the free energy's thermal part by 12% on average (about 13-fold in a rate at 280 °C), and by far more with bulky ligands, so it's shifted to match a like calculated state where there is one. Every site is taken to cover 0.2 nm², to match the calculated one, to ignore its neighbours and to trap each molecule that strikes it while it's empty. Desorption follows from that by detailed balance. “At once” marks a constant over kT/h, about 10¹³ s⁻¹, where this theory fails and no spread is given. A reaction's rate is how fast an unreacted site is converted for good, if that were its only reaction. A product can fall back until its by-product leaves, or until a further step uses it up, which is assumed to take a second. Only the time that a site spends unreacted is counted, so a rate can exceed that step's. A reaction with no barrier, whose product lies below the bound molecule, is taken straight from the gas, with no wait as that molecule, so its rate is an upper limit. The rate includes the wait for a molecule, so it can't exceed the collisions, and methods that all reach that limit may still differ on the barrier. Tunnelling, other conformers and a weakly bound molecule's free gliding are left out, so the spread isn't the whole error. These are single steps on an ideal face, and not rates of growth."}, "known_errors": ["This method's transition states missed our check against measurements: r²SCAN+rVV10 put 18 of 19, mostly of small molecules on silicon and metals, lower against the gas than experiments do, and was off by 0.38 eV on average (76% of their mean size, or 3.7 decades in a rate at 250 °C), and rev-vdW-DF2 by 0.30 eV (59%). A second check judged r²SCAN+rVV10's mean errors by pass marks that we fixed beforehand. Its measurements are mostly of small molecules, and its desorptions mostly of weakly bound ones, near 200 K. The 55 free-energy barriers to desorption from metals were 22% off, mostly too high, which passes, but is no better than guessing one value for all (rev-vdW-DF2 was 30% off, mostly too low, and misses). Without Au and Ag r²SCAN+rVV10's error is 32%, which would miss. The 31 on bare oxides and graphite were 18% off, which passes (rev-vdW-DF2 was 29% off, and misses). The 20 prefactors of desorption were 1.5 decades off, mostly too high, which only just passes, but is no better than guessing one value for all. The 16 free-energy barriers to a first reaction on metals were 26% off, mostly too low, which misses (rev-vdW-DF2 was 26% off, mostly too low, and misses). The 14 free-energy barriers to a layer's decomposition on metals were 51% off, mostly too high, which misses, and is no better than guessing one value for all (rev-vdW-DF2 was 50% off, and misses). The worst was four times too high, in a perfect layer that left its fragments no free site, and 3 more layers gave no value. The 10 chances that a precursor reacts at a collision were 4.2 decades off, too high in 8, which misses, and is no better than guessing one value for all (rev-vdW-DF2 was 4.0 decades off, too high in 8, and misses). About half of those references are our estimates from the dose that saturates a face, whereas the calculation is for its best site. The 12 chances that H₂ or CH₄ reacts at a collision with a metal were 1.6 decades off, too high in 12, which passes (rev-vdW-DF2 was 1.0 decades off, too high in 10, and passes). The 43 full layers' densities were 27% off, which misses. On metals the outcome was right for 42 of 43 molecules that react on heating, and 18 of 27 that leave whole, which misses. Another 5 of its slowest cases hadn't ended. No rate was checked for a precursor of Mo, Ru or Hf, on a native oxide, or for any precursor on a layer.", "The layer is one packing in a small periodic cell, on an ideal slab, and a missing molecule repeats in every cell. A real layer has a range of gaps, and boundaries and dirt, and can spread aside to make room. A co-reactant can also change it, as by hydrolysing a silane's remaining ligands. So these numbers don't say whether a real film grows. No barrier in a layer has been checked against a measurement.", "Forty cases on layers were searched again, from another seed and with twice the effort. In r²SCAN+rVV10, 76 bound states moved by 0.06 eV on average (5% of the binding), and three were lower by 0.2 to 0.9 eV. 126 reactions' tops moved by 0.15 eV (13% of their mean distance from the gas's level): 12 were lower by 0.2 to 1.3 eV, and 14 higher by 0.2 to 1.0. So the fastest rate at 250 °C moved over a hundredfold on 17 of 75 faces. Both searches share their potentials and their rules for sites, and can miss the same path.", "Outside the rates, energies are electronic ones, extrapolated to no smearing, with no zero-point, thermal or entropy terms and no spin–orbit coupling. They hold for this slab and coverage, and the slab's size wasn't varied for this case.", "These are calculated steps on ideal slabs, and no forecast of whether or where a film grows, even where the methods agree. A rule that we built on such steps called 22 of 50 published cases of selective deposition rightly (44%), where always saying “no selectivity” gets 25."], "on_the_full_layer": {"the_layer_alone": {"room_above_the_roomiest_site_Å": 2.2, "work_function_eV": 2.81, "dipole_e_Å": 1.75}, "binding": {"doubts": ["Some of these results are doubtful; see the notes after them."], "value": {"quantity": "adsorption energy of the whole precursor, which is negative where it binds", "eV": {"r²SCAN+rVV10": -1.21, "optB88-vdW": -1.21, "rev-vdW-DF2": -0.98}, "agreement": "The slab's 3 methods with dispersion agree on the sign, and span 0.23 eV, or 19% of r²SCAN+rVV10's value."}, "held_by": "the charge that it has traded with the surface, with no bond or hydrogen bond, going by distances", "shortest_distances_Å": {"its Mo to an inhibitor's H": 2.92}, "height_of_its_Mo_above_the_undisturbed_layer's_highest_heavy_atom_Å": -0.8, "bader_charge_of_the_bound_molecule_e": -0.7, "notes_on_the_results": {"doubts": ["The bound precursor is partly or wholly an ion, with no bond to the face or the layer. Such ions repel, so this binding holds only for about one to a cell, and doesn't show that they would fill the sites. No hybrid checked that transfer of charge, which semilocal functionals tend to overstate."]}}, "reactions": [{"sort": "scission of its Mo–Cl bond", "equation": "MoO₂Cl₂ → MoO₂Cl* + Cl*", "outcome": "No barrier to the change of bonds was calculated, since in the learned potential this path's top lay over 0.4 eV under the gas, and the precursor didn't stay whole at its start.", "doubts": ["Some of these results are doubtful; see the notes after them."], "values": [{"quantity": "reaction energy with all the products on the surface, from the layer and the gas apart", "eV": {"r²SCAN+rVV10": -4.34, "optB88-vdW": -3.88, "rev-vdW-DF2": -3.82}, "agreement": "The slab's 3 methods with dispersion agree on the sign, and span 0.52 eV, or 12% of r²SCAN+rVV10's value."}], "states": [{"state": "the products on the surface", "energy_eV": -4.34, "lengths_Å": {"Mo179–Cl183": 2.68, "Mo179–Mo70": 2.92, "Cl183–Mo80": 2.5}, "height_of_its_Mo_above_the_undisturbed_layer's_highest_heavy_atom_Å": -4.9, "bonded_neighbours_Å": {"Mo70": "O180 2.12, 11 Mo at 2.68 to 3.20", "Mo80": "Cl183 2.50, 10 Mo at 2.64 to 3.14", "Mo179": "O181 1.99, O180 2.06, Mo74 2.32, Mo73 2.75, Mo70 2.92, Cl182 2.40, Cl183 2.68", "Cl183": "Mo80 2.50, Mo179 2.68, Mo85 2.78"}, "bader_charges_e": {"Mo70": 0.3, "Mo80": 0.14, "Mo179": 1.19, "Cl183": -0.67}, "moments_muB": {"cell": 0.49, "Mo70": -0.02, "Mo80": -0.01, "Mo179": 0.51, "Cl183": 0.01}, "work_function_eV": 3.33, "dipole_e_Å": 1.29}], "positions_Å": {"the products on the surface": "Mo69 3.86 8.67 12.64; Mo70 3.42 5.94 12.65; Mo73 1.16 8.19 12.65; Mo74 0.66 5.30 12.54; Mo78 -1.43 7.56 12.81; Mo80 3.05 3.27 12.63; Mo85 0.38 2.55 12.80; Mo179 1.25 6.24 14.58; O180 2.79 7.47 13.97; O181 0.11 7.85 14.35; Cl182 0.14 5.73 16.64; Cl183 1.92 3.66 14.83"}, "notes_on_the_results": {"doubts": ["The search moved inhibitors by up to 3.2 Å across the face, and the energies include that. No barrier to those moves was calculated, so the layer may block more than this shows."]}}], "not_searched": ["No further reaction was searched, since in the learned potential the precursor reacts freely with the face itself."], "rates": {"celsius": [250, 400, 550], "gas_pressure_Pa": 10, "log10_collisions_with_a_site_per_second": [4.2, 4.2, 4.1], "the_whole_molecule": {"vibrations": "estimated", "entropy_of_adsorption_J_per_mol_K_at_400_C_and_1_bar": -163, "desorption": {"log10_prefactor_per_second_at_400_C": 16.4, "arrhenius_activation_energy_eV_at_400_C": {"r²SCAN+rVV10": 1.07, "rev-vdW-DF2": 0.84, "optB88-vdW": 1.06}, "log10_rate_constant_per_second": {"r²SCAN+rVV10": [6.1, 8.4, 9.9], "rev-vdW-DF2": [8.3, 10.2, 11.3], "optB88-vdW": [6.2, 8.5, 9.9], "spread": [2.2, 1.8, 1.4]}}, "log10_share_of_sites_taken_if_it_did_not_react": {"r²SCAN+rVV10": [-1.9, -4.3, -5.8], "rev-vdW-DF2": [-4.1, -6.0, -7.2], "optB88-vdW": [-2.0, -4.3, -5.8], "spread": [2.2, 1.7, 1.4]}}, "reactions": [{"equation": "MoO₂Cl₂ → MoO₂Cl* + Cl*", "note": "No barrier was found on the path to its product, so its rate is an upper limit.", "vibrations": "from the clean face and estimated", "log10_chance_that_a_colliding_molecule_reacts_before_it_leaves": {"r²SCAN+rVV10": [0.0, 0.0, 0.0], "rev-vdW-DF2": [0.0, 0.0, 0.0], "optB88-vdW": [0.0, 0.0, 0.0], "spread": [0.0, 0.0, 0.0]}, "log10_rate_per_site_per_second": {"r²SCAN+rVV10": [4.2, 4.2, 4.1], "rev-vdW-DF2": [4.2, 4.2, 4.1], "optB88-vdW": [4.2, 4.2, 4.1], "spread": [0.0, 0.0, 0.0]}}]}}, "on_the_layer_with_one_molecule_missing": {"the_layer_alone": {"room_above_the_roomiest_site_Å": 3.3, "work_function_eV": 3.19, "dipole_e_Å": 1.43}, "binding": {"doubts": ["Some of these results are doubtful; see the notes after them."], "value": {"quantity": "adsorption energy of the whole precursor, which is negative where it binds", "eV": {"r²SCAN+rVV10": -5.33, "optB88-vdW": -4.84, "rev-vdW-DF2": -4.77}, "agreement": "The slab's 3 methods with dispersion agree on the sign, and span 0.56 eV, or 11% of r²SCAN+rVV10's value."}, "held_by": "bonding of its Mo to the face's Mo, bonding of its O to the face's Mo and bonding of its Cl to the face's Mo", "shortest_distances_Å": {"its Mo to the face's Mo": 2.45}, "height_of_its_Mo_above_the_undisturbed_layer's_highest_heavy_atom_Å": -2.8, "bader_charge_of_the_bound_molecule_e": -2.39, "notes_on_the_results": {"doubts": ["The search took the layer to a lower form. Relaxed alone in r²SCAN+rVV10, it lies 0.07 eV lower for the bound precursor, and that energy counts from it. No barrier to the layer's change was calculated."]}}, "reactions": [{"sort": "scission of its Mo–Cl bond", "equation": "MoO₂Cl₂ → MoO₂Cl* + Cl*", "outcome": "No barrier to the change of bonds was calculated, since in the learned potential this path's top lay over 0.4 eV under the gas, and the precursor didn't stay whole at its start.", "doubts": ["Some of these results are doubtful; see the notes after them."], "values": [{"quantity": "reaction energy with all the products on the surface, from the layer and the gas apart", "eV": {"r²SCAN+rVV10": -5.72, "optB88-vdW": -5.21, "rev-vdW-DF2": -5.16}, "agreement": "The slab's 3 methods with dispersion agree on the sign, and span 0.56 eV, or 10% of r²SCAN+rVV10's value."}], "states": [{"state": "the products on the surface", "energy_eV": -5.72, "lengths_Å": {"Mo149–Cl152": 3.02, "Cl152–Mo67": 3.69}, "height_of_its_Mo_above_the_undisturbed_layer's_highest_heavy_atom_Å": -2.8, "bonded_neighbours_Å": {"Mo67": "11 Mo at 2.44 to 3.18", "Mo149": "O150 1.97, O151 2.10, Cl153 2.33, Mo67 2.44, Mo84 2.71, Mo75 2.71, Mo83 3.14", "Cl152": "Mo80 2.51, Mo70 2.64, Mo75 2.69"}, "bader_charges_e": {"Mo67": 0.02, "Mo149": 1.11, "Cl152": -0.66}, "work_function_eV": 3.54, "dipole_e_Å": 1.11}], "positions_Å": {"the products on the surface": "Mo67 6.11 6.51 12.58; Mo70 3.50 5.90 12.59; Mo71 7.94 1.65 12.67; Mo75 5.68 3.72 12.69; Mo80 3.06 3.21 12.61; Mo83 8.77 6.98 12.77; Mo84 8.44 4.34 12.60; Mo149 6.84 5.29 14.56; O150 8.76 5.61 14.31; O151 7.27 3.31 14.00; Cl152 3.98 4.34 14.66; Cl153 6.10 6.33 16.51"}, "notes_on_the_results": {"doubts": ["Its product is a lower form that another search met, perhaps at another place, and no path to that form was searched."]}}, {"sort": "the reaction of a pose as DFT relaxed it", "equation": "MoO₂Cl₂ → its products* (Mo–Cl parted)", "outcome": "A pose that the learned potential had reached from the gas, with springs keeping the precursor whole, reacted as DFT relaxed it. No barrier before that pose was searched for.", "values": [{"quantity": "reaction energy with all the products on the surface, from the layer and the gas apart", "eV": {"r²SCAN+rVV10": -5.72, "optB88-vdW": -5.21, "rev-vdW-DF2": -5.16}, "agreement": "The slab's 3 methods with dispersion agree on the sign, and span 0.56 eV, or 10% of r²SCAN+rVV10's value."}], "states": [{"state": "the products on the surface", "energy_eV": -5.72, "height_of_its_Mo_above_the_undisturbed_layer's_highest_heavy_atom_Å": -2.8, "bonded_neighbours_Å": {"Mo149": "O150 1.97, O151 2.10, Cl153 2.33, Mo67 2.44, Mo84 2.71, Mo75 2.71, Mo83 3.14"}, "bader_charges_e": {"Mo149": 1.11}, "work_function_eV": 3.54, "dipole_e_Å": 1.11}]}], "not_searched": ["No further reaction was searched, since in the learned potential the precursor reacts freely with the face itself."], "note_on_the_rates": "The bound precursor hardly leaves at these temperatures, so its metal is taken up however slowly it then reacts.", "rates": {"celsius": [250, 400, 550], "gas_pressure_Pa": 10, "log10_collisions_with_a_site_per_second": [4.2, 4.2, 4.1], "the_whole_molecule": {"vibrations": "estimated", "entropy_of_adsorption_J_per_mol_K_at_400_C_and_1_bar": -196, "desorption": {"log10_prefactor_per_second_at_400_C": 18.2, "arrhenius_activation_energy_eV_at_400_C": {"r²SCAN+rVV10": 5.21, "rev-vdW-DF2": 4.65, "optB88-vdW": 4.72}, "log10_rate_constant_per_second": {"r²SCAN+rVV10": [-32.1, -20.9, -13.8], "rev-vdW-DF2": [-26.7, -16.7, -10.3], "optB88-vdW": [-27.4, -17.2, -10.8], "spread": [5.4, 4.2, 3.5]}}, "log10_share_of_sites_taken_if_it_did_not_react": {"r²SCAN+rVV10": [0.0, 0.0, 0.0], "rev-vdW-DF2": [0.0, 0.0, 0.0], "optB88-vdW": [0.0, 0.0, 0.0], "spread": [0.0, 0.0, 0.0]}}, "reactions": [{"equation": "MoO₂Cl₂ → MoO₂Cl* + Cl*", "note": "No barrier was found on the path to its product, so its rate is an upper limit.", "vibrations": "from the clean face and estimated", "log10_chance_that_a_colliding_molecule_reacts_before_it_leaves": {"r²SCAN+rVV10": [0.0, 0.0, 0.0], "rev-vdW-DF2": [0.0, 0.0, 0.0], "optB88-vdW": [0.0, 0.0, 0.0], "spread": [0.0, 0.0, 0.0]}, "log10_rate_per_site_per_second_if_it_were_the_only_reaction": {"r²SCAN+rVV10": [4.2, 4.2, 4.1], "rev-vdW-DF2": [4.2, 4.2, 4.1], "optB88-vdW": [4.2, 4.2, 4.1], "spread": [0.0, 0.0, 0.0]}}, {"equation": "MoO₂Cl₂ → its products* (Mo–Cl parted)", "note": "No barrier was found on the path to its product, so its rate is an upper limit.", "vibrations": "estimated", "log10_rate_per_site_per_second_if_it_were_the_only_reaction": {"r²SCAN+rVV10": [4.2, 4.2, 4.1], "rev-vdW-DF2": [4.2, 4.2, 4.1], "optB88-vdW": [4.2, 4.2, 4.1], "spread": [0.0, 0.0, 0.0]}}]}}, "run_times": ["annealing of the layer with the learned potential PET-MAD and D3(BJ), 2 runs (148 to 178 atoms): 288 to 690 s each on 16 vCPUs (AMD EPYC, Intel Xeon).", "search for the precursor's poses on the layer with the learned potential PET-MAD and D3(BJ), 2 runs (153 to 183 atoms): 1,074 to 1,078 s each on 16 vCPUs (AMD EPYC).", "search for the precursor's reaction in the layer with the learned potential PET-MAD and D3(BJ), 2 runs (153 to 183 atoms): 1,910 to 3,817 s each on 16 vCPUs (AMD EPYC, Intel Xeon).", "r²SCAN+rVV10 relaxation of a molecule in the DFT code, with the learned potential PET-MAD choosing the steps (5 atoms): 22 s on 8 vCPUs (AMD EPYC).", "r²SCAN+rVV10 single point of a molecule in the DFT code, with a search for lower electronic states (5 atoms): 33 s on 8 vCPUs (AMD EPYC).", "r²SCAN+rVV10 relaxation, with the learned potential PET-MAD choosing the steps, 11 runs (148 to 183 atoms): 66 to 1,000 s each on 16 vCPUs (AMD EPYC, Intel Xeon).", "anneals by molecular dynamics, and relaxations with a learned potential, and not DFT, 2 runs (153 to 183 atoms): 74 to 136 s each on one shared H100.", "r²SCAN+rVV10 single point, with a search for lower electronic states, 9 runs (148 to 183 atoms): 992 to 3,137 s each on 16 vCPUs (AMD EPYC, Intel Xeon).", "r²SCAN+rVV10 relaxation, with the learned potential PET-MAD choosing the steps (183 atoms): 855 s on 32 vCPUs (AMD EPYC).", "r²SCAN+rVV10 single point, with a search for lower electronic states (183 atoms): 2,017 s on 32 vCPUs (Intel Xeon).", "rev-vdW-DF2 single point, with a search for lower electronic states, 7 runs (148 to 178 atoms): 464 to 1,190 s each on 16 vCPUs (AMD EPYC, Intel Xeon).", "optB88-vdW single point, with a search for lower electronic states, 7 runs (148 to 178 atoms): 575 to 1,322 s each on 16 vCPUs (AMD EPYC, Intel Xeon).", "rev-vdW-DF2 single point of a molecule in the DFT code, with a search for lower electronic states (5 atoms): 16 s on 8 vCPUs (AMD EPYC).", "optB88-vdW single point of a molecule in the DFT code, with a search for lower electronic states (5 atoms): 15 s on 8 vCPUs (AMD EPYC).", "rev-vdW-DF2 single point, with a search for lower electronic states, 2 runs (183 atoms): 251 to 1,236 s each on 32 vCPUs (AMD EPYC, Intel Xeon).", "optB88-vdW single point, with a search for lower electronic states, 2 runs (183 atoms): 260 to 511 s each on 32 vCPUs (AMD EPYC, Intel Xeon)."]}